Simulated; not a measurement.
{"formula": "Rb2RhBr2Cl4", "space_group": "I4/mmm", "property": "electric field gradients and quadrupole couplings", "method": {"name": "r²SCAN+rVV10", "program": "dft", "known_error": "In our tests on 74 crystals, none a known magnet or with a U, 83 quadrupole couplings lay typically 10% from the measured ones, but small ones can be far off, and in four salts with nearly degenerate d orbitals Fe's Mössbauer splittings were mostly 1.6 to 3 times too large."}, "notes": ["The gradients are for atoms at rest. Vzz is the tensor's principal value of largest size. A coupling is the size of eQVzz/h, for the isotope's tabulated quadrupole moment Q (Stone, IAEA, INDC(NDS)-0833, 2021).", "The gradients are those of the magnetic state, whose order, uneven filling of the orbitals or slight distortion can give a site a gradient or an asymmetry that the structure's symmetry forbids. Where it makes a site's atoms differ, the largest is given. An NQR line leaves out the hyperfine field of that order, which would split it.", "The remaining notes are on the crystal's structure and ground state.", "Without a U, r²SCAN+rVV10 can turn an insulating oxide or halide with moments into a metal.", "r²SCAN+rVV10 can give a metal moments that are too large, or that the real one lacks, and can choose the wrong order."], "caution": "Some of these results are doubtful; see the notes after them.", "values": {"sites": {"Rb": {"Vzz_1e21_V_per_m2": -0.17, "asymmetry": 0.0, "isotope": "87Rb", "quadrupole_coupling_size_MHz": 0.533, "highest_NQR_line_MHz": 0.266}, "Rh": {"Vzz_1e21_V_per_m2": 9.53, "asymmetry": 0.0}, "Br": {"Vzz_1e21_V_per_m2": 39.5, "asymmetry": 0.0, "isotope": "79Br", "quadrupole_coupling_size_MHz": 295, "highest_NQR_line_MHz": 147}, "Cl": {"Vzz_1e21_V_per_m2": 20.2, "asymmetry": 0.14, "Vzz_axis": "at right angles to c (towards a neighbouring Rh)", "isotope": "35Cl", "quadrupole_coupling_size_MHz": 39.9, "highest_NQR_line_MHz": 20.0}}}, "structure": {"cell": {"a": 7.213, "c": 9.387}, "sites": [["Rb", "4d", 0, 0.5, 0.25], ["Rh", "2a", 0, 0, 0], ["Br", "4e", 0, 0, 0.2613], ["Cl", "8h", 0.2293, 0.2293, 0]], "relaxed_in": "r²SCAN+rVV10", "starting_structure": "a calculated one from the Alexandria database"}, "ground_state": {"method": "r²SCAN+rVV10", "program": "dft", "energy_above_hull_meV_per_atom": 23, "magnetic_order": "ferromagnetic"}, "notes_on_the_results": {"notes": ["Among the atoms of Cl, Vzz lies along 2 different directions.", "By Löwdin's projections, Cl's p orbital along the axis of Vzz holds 1.59 electrons, and the two across it 1.94 each on average. These counts move charge from anions to cations, so they compare only between sites with like neighbours, and to about 0.03 electron. In our tests such counts followed large changes of a gradient, but not always those of about 10%.", "At Rb, Rh and Br, a coarser mesh of k-points may change the gradient by up to a quarter, or by 0.04 × 10²¹ V/m² where it is small.", "The remaining notes are on the crystal's structure and ground state.", "The Rh ions lie on a symmetry axis and, by a rough count from the net moment, may have their d level partly filled. Uniform strains that split it led to no clearly lower state, but no run started from a Jahn–Teller distortion that alternates from ion to ion. So r²SCAN+rVV10 could have missed a gap that needs such a distortion, or an order of the orbitals or charges.", "The ground state leaves out spin–orbit coupling, which is strong on Rh, and can change or remove the moments, and with them the order and any gap."]}, "run_times": {"this_property": ["r²SCAN+rVV10 single point with electric field gradients, 2 runs (9 atoms, spin-polarised): 48 s (9×9×9 k-mesh) and 53 s (1,536 k-points) on 16 vCPUs (Intel Xeon).", "r²SCAN+rVV10 single point (9 atoms, 8×8×8 k-mesh, spin-polarised): 60 s on 16 vCPUs (Intel Xeon).", "Together these used 43 vCPU-minutes."]}}